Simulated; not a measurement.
{"property": "adsorption energy", "adsorbate": "SF6", "adsorbate_name": "sulfur hexafluoride", "adsorbate_formula": "F6S", "surface": "bare W(110)", "series": ["Adsorption of fluorinating gases on bare W(110), changing the gas", "Adsorption of compounds of S on bare W(110), changing the ligands", "Adsorption of the compounds MF6 on bare W(110), changing the central atom M", "Adsorption of SF6 on the close-packed faces of bare metals, changing the metal", "Adsorption of SF6 on the metals, nitrides and oxides that meet in selective deposition, changing the surface"], "definition": "The energy of the slab with one adsorbate, less those of the relaxed clean slab and the free adsorbate, so that a negative one means binding. It has no zero-point, thermal or spin–orbit term.", "method": "Plane-wave PAW DFT, with a dipole correction and Gaussian smearing of 0.2 eV, extrapolated to none. r²SCAN+rVV10 relaxed the slabs at a cutoff of 570 eV with a Γ-centred 3×3 mesh. rev-vdW-DF2 and vdW-DF2 each relaxed the lowest structure and its references again, with no search of its own (so a looser form may be lower in it) and with the slab scaled to its own lattice, at 510 eV (570 for vdW-DF2). The free adsorbate is in a box, at Γ with 0.01 eV of smearing. The DFT code's cutoffs are the middle of a smooth edge, and its single points have its search for lower electronic states. The slab's runs have no spin.", "slab": "The slab was cut from the bulk crystal, with 4 atomic layers. The lowest 2 are held at the bulk's places. Its cell has 64 W, and one adsorbate on one side, which is 0.88 per nm².", "search": "The learned potential PET-MAD with D3 and another learned potential proposed poses from 240 starts and 48 further moves. DFT took a few steps in 13 trials, and went on to relax 7. The search was for the whole molecule, and didn't look for its reactions, whose products may lie much lower. Starts were put in contact, so a barrier may lie between the gas and a structure here.", "known_errors": "Against 16 measured energies of NH₃ and small organic molecules on Cu, Ag, Au and Pt, r²SCAN+rVV10 failed our check. It missed them by 0.22 eV on average (31% of their mean), always binding too strongly, and changes between like cases by 0.22 eV (42%). The other methods' errors in the energies were 11% in rev-vdW-DF2, 34% in vdW-DF2 and 55% in RPBE (4 cases). None of those adsorbates had F. Against the RPA on its own structures, on Cu, Ru, Mo and TiN, r²SCAN+rVV10 bound molecules more strongly by 0.42 eV on average (44%, in 38 cases), and atoms and radicals by 0.45 eV (12%, in 17). rev-vdW-DF2 did so by 21% and 13%. In 70 random cases, two searches that were at least as thorough as this one differed by over 0.05 eV in five (by up to 1.2 eV, or about 50%), and in a sixth only one of them found a minimum with the molecule whole. So a lower structure is missed in a few per cent or more. In 25 cases, 1.3 to 2 times the area moved the energy by 0.02 eV on average (1%), and 0.19 at most. On ten metallic faces two more held layers moved CO's and O's energies by 0.06 eV on average (2%), and by 0.13 at most.", "adsorption_energy_eV": {"r²SCAN+rVV10": -0.28, "rev-vdW-DF2": -0.2, "vdW-DF2": null}, "why_null": {"vdW-DF2": "It didn't keep this form in that functional. It is split into F3S (with no bond to the surface) and 3 × F (bonded to the surface's W). Within the adsorbate 3 S–F bonds opened."}, "agreement": "The 2 functionals agree on the sign. They span 0.08 eV, or 29% of r²SCAN+rVV10's value.", "lower_product_from_another_start": {"about": "So in r²SCAN+rVV10 the whole adsorbate is at best metastable. The barrier to this wasn't calculated and may be high, and other products may lie lower.", "binding": "It is split into FS (bonded to the surface's W) and 5 × F (bonded to the surface's W). Within the adsorbate 5 S–F bonds opened.", "energy_from_the_same_zero_eV": {"r²SCAN+rVV10": -11.84, "rev-vdW-DF2": -11.63, "vdW-DF2": null}, "why_null": {"vdW-DF2": "It didn't keep this form in that functional. It is split into S (bonded to the surface's W) and 6 × F (bonded to the surface's W). Within the adsorbate 6 S–F bonds opened."}}, "in_r²SCAN+rVV10": {"geometry": {"about": "A bond here is a distance within 0.4 Å of the sum of two covalent radii, or 0.3 Å with H.", "binding": "No atom of it is within bonding distance of the surface, and it has no ordinary hydrogen bond.", "pair_that_comes_nearest_to_a_bond_ang": {"adsorbate F to surface W": 3.25}, "height_of_its_lowest_F_over_the_outermost_W_ang": 3.24, "its_most_changed_bonds_free_and_adsorbed_ang": {"S–F": [[1.574, 1.583], [1.574, 1.58], [1.574, 1.58], [1.574, 1.571]]}, "largest_move_in_the_slab_but_for_H_ang": {"W": 0.0}, "shortest_distance_to_its_periodic_images_ang": 8.73}, "parts_of_the_energy_eV": {"straining_the_slab": 0.0, "straining_the_adsorbate": 0.0, "joining_the_two_in_those_shapes": -0.28}, "rVV10's_term_within_the_whole_eV": -0.24, "bader_charges_e": {"net_on_the_adsorbate's_atoms": -0.08}, "dipole_of_the_free_adsorbate_debye": 0.0, "work_function_clean_and_covered_eV": [4.99, 4.82], "d_band_centre_of_the_clean_site_from_the_fermi_level_eV": {"W": 0.0}, "structure": {"about": "In Å, from the slab's nearest atom, with z along the outward normal.", "cell_ang": [[10.951, 0.0, 0.0], [-3.65, 10.325, 0.0], [0.0, 0.0, 28.0]], "adsorbate": ["S -1.17 0.80 4.24", "F -1.23 -0.51 5.09", "F 0.04 1.32 5.10", "F -2.18 1.50 5.22", "F -0.15 0.10 3.24", "F -2.37 0.29 3.36", "F -1.10 2.12 3.37"], "nearest_atoms_of_the_slab": ["W 0.00 0.00 0.00", "W -2.74 0.00 0.00", "W -0.92 2.59 0.00", "W -3.65 2.58 0.00", "W 0.91 -2.58 0.00", "W 2.74 0.00 0.00", "W -1.83 -2.58 0.00", "W 1.82 2.58 0.00", "W -5.48 0.00 0.00", "W -1.83 5.17 0.00"]}}, "as_the_other_functionals_relaxed_it": {"rev-vdW-DF2": {"lattice_longer_by_percent": 0.3, "distance_from_its_F_to_W_ang": 3.38}}, "orbital_levels_from_the_vacuum_eV": {"about": "An empty level within 1.2 eV of the vacuum is left out.", "r²SCAN+rVV10": {"free_adsorbate": {"highest_filled": -10.69, "lowest_empty": -2.46}}}, "runs_below": "They are those on the slab with its adsorbate, and any that ran out of memory. The references' had like inputs, and are left out with their warnings. The first steps were stopped after six on purpose, which the DFT code can call a failure.", "run_times": ["relaxations with a learned potential, and not DFT (71 atoms): 25 s on one shared H100.", "search for poses with the learned potential PET-MAD-S 1.6.0 and D3 (71 atoms): 724 s on 16 vCPUs (AMD EPYC).", "r²SCAN+rVV10 first steps from several poses in the DFT code, 4 runs (71 atoms): 1,332 to 2,689 s each on 8 vCPUs (AMD EPYC).", "r²SCAN+rVV10 relaxation, 7 runs (71 atoms): 727 to 2,357 s each on 8 vCPUs (AMD EPYC, Intel Xeon).", "run in the DFT code that needed more memory, 2 runs: 329 to 1,383 s each on 8 vCPUs (AMD EPYC, Intel Xeon).", "r²SCAN+rVV10 single point (71 atoms): 196 s on 16 vCPUs (AMD EPYC).", "r²SCAN+rVV10 single point (71 atoms): 325 s on 8 vCPUs (AMD EPYC).", "rev-vdW-DF2 relaxation, 2 runs (71 atoms): 288 to 1,011 s each on 8 vCPUs (AMD EPYC).", "rev-vdW-DF2 single point, 2 runs (71 atoms): 77 to 147 s each on 8 vCPUs (AMD EPYC, Intel Xeon).", "vdW-DF2 relaxation, 2 runs (71 atoms): 618 to 822 s each on 8 vCPUs (AMD EPYC).", "vdW-DF2 single point, 2 runs (71 atoms): 51 to 52 s each on 16 vCPUs (AMD EPYC)."]}